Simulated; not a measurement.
{"formula": "Ta3Pt4", "space_group": "I4/mmm", "property": "optical response and colour of a metal", "method": {"name": "r²SCAN", "program": "dft", "known_error": "In our tests on 21 metals, its reflectance near 633 nm missed the measured one by 4 percentage points in the median, but by 19 to 28 in copper, TiN and AuAl₂, and in an earlier test by 38 in VN."}, "notes": ["The spectrum is that of independent particles, without local fields or spin–orbit coupling. The free electrons' damping isn't calculated, but taken as 0.1 eV. The transitions between bands are smeared by 0.1 eV, and their lifetimes, which would smooth peaks and dips, are left out.", "A reflectance is a flat surface's at normal incidence, and the colour is that of its mirror reflection in daylight. They and ε are means over polarisations. The film is free-standing and has that mean ε, and the sunlight is AM1.5G. The sphere is far smaller than the wavelength, and a value for a range is a mean over photon energy. The dip is the lowest clear local minimum from 390 to 750 nm, and its place is only rough.", "The lowest plasmon is taken as the first energy at which ε₁ rises through zero with an ε₂ under 2, or under 5 if that zero is sharp. The strongest peak of energy loss can lie far higher. Over 8 eV ε₁ often grazes zero, so the plasmon can be many eV wide, and another zero could have counted. Its energy hasn't been tested against measurement."], "structure": {"cell": {"a": 3.365, "c": 20.364}, "sites": [["Ta", "2a", 0, 0, 0], ["Ta", "4e", 0, 0, 0.2936], ["Pt", "4e", 0, 0, 0.1439], ["Pt", "4e", 0, 0, 0.4326]], "relaxed_in": "r²SCAN", "starting_structure": "a calculated one from the Alexandria database"}, "values": {"unscreened_plasma_energy_of_free_electrons_eV": 4.21, "least_unscreened_plasma_energy_over_polarisations_eV": 2.81, "polarisation_of_plasmon_and_onset": "across c", "lowest_plasmon_eV": 15.55, "interband_onset_eV": null, "reflectance_percent": {"450 nm": 55, "550 nm": 49, "633 nm": 46, "650 nm": 47}, "permittivity_at_633_nm": {"ε1": 11, "ε2": 17}, "dip_in_reflectance": {"wavelength_nm": 620, "reflectance_percent": 46}, "interband_ε2": {"0.5 eV": 33, "0.75 eV": 32, "1 eV": 20, "1.25 eV": 21, "1.5 eV": 21, "2 eV": 17, "3 eV": 23, "5 eV": 15}, "colour_CIELAB": {"L*": 76, "a*": -2, "b*": -5, "C*": 6}, "sunlight_absorbed_by_an_opaque_piece_percent": 47, "daylight_through_a_10_nm_film_percent": 21, "width_of_hyperbolic_range_eV": 0.0, "absorption_of_a_small_sphere_in_water_um2_per_um3": {"400 to 700 nm": 7.9, "700 to 1350 nm": 4.9}, "mean_interband_ε2_from_800_to_2500_nm": 26}, "ground_state": {"method": "r²SCAN", "program": "dft", "energy_above_hull_meV_per_atom": 11, "magnetic_order": "none"}, "notes_on_the_results": {"notes": ["The free electrons' plasma energy is 4.21 eV (4.8 across c and 2.8 along c). The plasmon is given for light polarised across c, where the crystal conducts best. That polarisation's ε₁ first rises through zero at 0.98 eV, but with an ε₂ of 23 that is too damped to count as a plasmon. The lowest zero that is sharp, or has little loss, is the plasmon at 15.55 eV.", "Up to 8 eV, the mean ε₂ of the transitions between bands has a local peak of 26 at 2.6 eV. For light polarised across c, the ε₂ of the transitions between bands is already over 1 at 0.3 eV, the lowest energy that is looked at, so no onset is given. A clear window, in which it stays under 1 just above the plasmon, is looked for only where the plasmon lies under 5 eV.", "At 633 nm, depending on the polarisation, it reflects 49% across c and 41% along c, a contrast of 9 points by the unrounded values.", "The absorption of a small sphere of it in water has no strong, clear peak between 0.5 and 5 eV, but rises to 36 μm² per μm³ by 5 eV. The sphere's plasmon needs ε₁ near −3.5 and a small ε₂.", "From 0.59 eV to 0.97 eV, ε₁ is negative for one polarisation and positive for another, and that is the widest of several such stretches. But to count as hyperbolic it has to be larger in size than ε₂ in both, and no such range is 0.05 eV wide. Within that stretch it comes nearest at 0.72 eV, where ε is −23 + 40i across c and 6.0 + 37i along c."]}, "run_times": {"this_property": ["r²SCAN single point with independent-particle optics (7 atoms, 675 k-points, 70 empty bands): 8.9 min on 4 vCPUs (AMD EPYC)."]}}